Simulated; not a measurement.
{"formula": "HgGa4Sb4Te", "space_group": "R3m", "property": "point defect", "of": {"defect": "Hg vacancy"}, "method": {"name": "DD-RSH-CAM supercell at one k-point, with the atoms held where r²SCAN+rVV10 left them after a search in PBEsol, and corrected for its size", "program": "VASP 6.6.1, with our DFT code for the band gap and the permittivities, and pydefect 0.10.1 for the correction"}, "notes": ["Those differ slightly, which adds to the error of any difference between the runs, and can by itself fail a check.", "At a charge of 0 or above, the vacancy's holes can bond the anions around it in many ways. So further starting structures brought those anions together, or moved one towards the empty site. The most promising new structures, if any, were also relaxed in r²SCAN+rVV10, and count where it finds them clearly lower. A still lower one isn't ruled out.", "A shallow level's depth isn't the hybrid's own, since the model takes its mass and permittivity from the study in r²SCAN.", "The remaining notes are on the crystal's structure and ground state.", "Without spin–orbit coupling, a narrow gap in r²SCAN+rVV10 of a compound of Sb, Te, Hg or Tl can be too wide as well as too narrow.", "With spin–orbit coupling a gap in r²SCAN+rVV10 is usually too narrow, so it needn't be nearer the real one than the gap without."], "caution": "Some of these results are doubtful; see the notes after them.", "values": {"host_band_gap_eV": 0.69, "stable_charges": [0, -1, -2], "transition_levels": [{"charges": "0/-1", "above_valence_band_eV": 0.02, "below_conduction_band_eV": 0.66, "kind": "shallow acceptor"}, {"charges": "-1/-2", "above_valence_band_eV": 0.08, "below_conduction_band_eV": 0.6, "kind": "shallow acceptor"}]}, "structure": {"cell": {"a": 4.352, "c": 54.059}, "sites": [["Hg", "3a", 0, 0, 0], ["Ga", "3a", 0, 0, 0.196], ["Ga", "3a", 0, 0, 0.3993], ["Ga", "3a", 0, 0, 0.594], ["Ga", "3a", 0, 0, 0.7976], ["Sb", "3a", 0, 0, 0.0502], ["Sb", "3a", 0, 0, 0.245], ["Sb", "3a", 0, 0, 0.4483], ["Sb", "3a", 0, 0, 0.8466], ["Te", "3a", 0, 0, 0.6425]], "relaxed_in": "r²SCAN+rVV10", "starting_structure": "a calculated one, made by putting other elements into a structure from the Materials Project or the Crystallography Open Database and relaxing it with the learned potential PET-OMat"}, "ground_state": {"method": "r²SCAN+rVV10", "program": "our DFT code", "energy_above_hull_meV_per_atom": 15, "magnetic_order": "none"}, "notes_on_the_results": {"notes": ["Charges from +2 to −2 were calculated, in a supercell of 70 atoms whose images lie 11.5 Å apart. There, at one mean-value k-point, away from Γ, VASP relaxed 14 defect structures with PBEsol, and then, with r²SCAN+rVV10, the best at each charge that the defect held. A relaxation stops, often at its first step in the second functional, once it is predicted to gain under 4 meV more in the first or 8 meV in the second, and that gain is counted. One that runs out of steps may have up to 50 meV left. The size correction (after Kumagai and Oba) uses a static permittivity of 15.3 to 15.4 by axis, from our DFT code's perturbation theory with r²SCAN. That functional gives this crystal a direct gap of only 0.22 eV, so the permittivity is a rough one, from a coarse k-mesh that avoids the points of high symmetry.", "VASP then ran DD-RSH-CAM on two of the defect's structures and on the perfect cell, with the atoms held. Those are the states that were stable in r²SCAN or might become so, and the hybrid hasn't tested any other charge. The valence-band top is the perfect cell's highest level, moved by r²SCAN's step from its k-point to the true top, and the gap of 0.7 eV is DD-RSH-CAM's by our DFT code. Spin–orbit coupling is left out, and may narrow that gap by up to a few tenths of an eV. DD-RSH-CAM's share of exact exchange falls from 100% at short range to 6% at long range, which is the inverse of the crystal's electronic permittivity, and is half way between at 0.4 Å.", "As the Fermi level rises through the gap, the defect's charge goes from 0 to −1, then −2. (0/−1) is shallow: no deeper state of its hole was found, and a hydrogen-like model with a calculated band mass of 0.36 free-electron masses binds it by roughly 0.021 eV. (−1/−2) is shallow: no deeper state of its hole was found, and a hydrogen-like model with a calculated band mass of 0.36 free-electron masses binds it by roughly 0.083 eV. No positive state was found to be stable in the gap.", "Counting from the valence-band top, the study from r²SCAN+rVV10's energies, in HSE06's gap of 0.6 eV, has (0/−1) shallow, about 0.021 eV from the valence-band top by a hydrogen-like model; (−1/−2) shallow, about 0.083 eV from the valence-band top by a hydrogen-like model.", "At a charge of −2, its nearest Sb (at first 2.71 Å away) moves about 0.4 Å inwards, and its 3 nearest Te (at first 2.83 Å away) move about 0.3 Å inwards.", "In DD-RSH-CAM some of the charge is in a band at a charge of −1, so that state is left out.", "These further numbers aren't settled. A state at a charge of −1 isn't counted, since some of the charge is in a band. If it is counted, then by DD-RSH-CAM's own states, at −1 and −2, (−1/−2) lies 0.32 eV above the valence-band top. The energy of so spread a hole depends on the cell. At its one k-point, the perfect crystal's highest filled level lies 0.22 eV below the valence-band top, and the hole gains up to 0.09 eV by exchange with itself."], "on_the_method": {"known_error": "This sort of defect wasn't checked systematically, but donors' levels deeper than 0.1 eV were 0.4 eV from measured ones on average, and anion vacancies' 0.2 eV."}}, "run_times": {"this_property": ["Our DFT code, r²SCAN DFPT permittivity and Born charges with their ground state (10 atoms, 169 k-points, 1,352-point k-mesh for the density and further k-points of its own for the field's response): 4.0 min on 16 vCPUs (AMD EPYC).", "Our DFT code, RPA@r²SCAN dielectric matrix at one q-point with its ground state (10 atoms, 4 k-points, 1,233 empty bands, 150 eV screening cutoff): 29 s on 16 vCPUs (AMD EPYC).", "Our DFT code, DD-RSH-CAM single point (10 atoms, 64 k-points): 2.1 min on 16 vCPUs (Intel Xeon).", "Our DFT code, DD-RSH-CAM's screened stand-in single point with band energies, 2 runs (10 atoms, 64 k-points, bands at 3 k-points): 2.0 to 2.2 min each on 16 vCPUs (AMD EPYC).", "Our DFT code, r²SCAN single point, 2 runs (10 atoms): 8 s (49 k-points) and 14 s (169 k-points) on 4 vCPUs (AMD EPYC).", "Our DFT code, r²SCAN single point with band energies, 3 runs (10 atoms, 100 k-points): from 12 s (bands at 3 k-points) to 18 s (bands at 55 k-points) on 4 vCPUs (AMD EPYC), summing to 47 s.", "Our DFT code, HSE06 single point with band energies, 2 runs (10 atoms, 64 k-points, bands at 3 k-points): 2.3 to 2.4 min each on 16 vCPUs (AMD EPYC).", "Our DFT code, r²SCAN single point with band energies (10 atoms, 100 k-points, bands at 4 k-points): 12 s on 4 vCPUs (Intel Xeon 6975P-C).", "Our DFT code, r²SCAN DFPT permittivity and Born charges with their ground state (10 atoms, 25 k-points): 5.8 min on 4 vCPUs (AMD EPYC 9R45).", "Our DFT code, r²SCAN DFPT Γ-point phonons with their ground state (10 atoms, 25 k-points): 52 min on 4 vCPUs (Intel Xeon 6975P-C).", "pydefect, finite-size charge corrections, 12 runs: 2 to 3 s each on 4 vCPUs, summing to 26 s.", "Its runs, timed or not, include those on the perfect crystal, and the semilocal search for the defect's structures."]}}